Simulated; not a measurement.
{"formula": "Cs2NbF6", "space_group": "P-3m1", "property": "band gap and magnetic moments under pressure", "method": {"name": "r²SCAN, from cells of slightly less and more volume with the shape and atoms relaxed, at 0 K", "program": "dft", "known_error": "In our tests of r²SCAN on nine mostly stiff crystals without moments, the gap's dE/d ln V was on average 1.0 eV from the measured one and its dE/dP 7 meV per GPa, though a soft crystal's error per GPa can be many times that, and those tests say nothing of a magnet's slopes."}, "notes": ["The remaining notes are on the crystal's structure and ground state.", "r²SCAN can choose the wrong magnetic order, or give one to a crystal that really has none."], "caution": "Some of these results are doubtful; see the notes after them.", "values": {"gap_slope_with_pressure_meV_per_GPa": -9.6, "gap_slope_with_log_volume_eV": 0.25, "least_direct_gap_slope_with_log_volume_eV": 0.11, "log_moment_slope_with_log_volume": 0.03, "hydrostatic_bulk_modulus_GPa": 25.6}, "structure": {"cell": {"a": 6.422, "c": 4.855}, "sites": [["Cs", "2d", "1/3", "2/3", 0.3003], ["Nb", "1a", 0, 0, 0], ["F", "6i", 0.1532, 0.8468, 0.7888]], "relaxed_in": "r²SCAN", "starting_structure": "a calculated one from the Materials Project"}, "ground_state": {"method": "r²SCAN", "program": "dft", "energy_above_hull_meV_per_atom": 0, "band_gap_eV": 0.88, "magnetic_order": "antiferromagnetic", "kind_of_order_is_decided_in_this_method": false}, "notes_on_the_results": {"notes": ["With 2% less and more volume (steps of 0.02 in ln V), and the shape and atoms relaxed, in the same magnetic order, the pressure changes by +0.54 and −0.48 GPa, which is a bulk modulus of 25.6 GPa. Each 1% of volume changes a by 0.26% and c by 0.48%.", "The r²SCAN gap changes by −5 meV when squeezed and by +5 meV when stretched, so dE/d ln V is 0.25 eV and dE/dP is −9.6 meV per GPa.", "The least direct gap changes by −2 meV when squeezed and by +2 meV when stretched, so its dE/d ln V is 0.11 eV and its dE/dP is −4.4 meV per GPa.", "The integral of the spin density's size, which is 0.12 μB per atom, changes by −0.05% when squeezed and by +0.05% when stretched, so d ln m/d ln V is 0.03.", "A slope of under 1 eV in the volume is within the method's error, so even its sign is unsure.", "The remaining notes are on the crystal's structure and ground state.", "Learned potentials relaxed some other structures of this formula and put them higher, and DFT didn't calculate them, so one may still be lower.", "The magnetic order is undecided, since the lowest states are too close to rank with confidence.", "The gap depends on the order: in r²SCAN and on the same k-points, another state, with a net moment of 1.0 μB per formula unit, has a gap that is 0.08 eV narrower.", "Without a U, the gap in r²SCAN of a compound with moments on an open d shell can be several times too narrow."]}, "run_times": {"this_property": ["r²SCAN relaxation in a fixed cell, 5 runs (18 atoms, 144 k-points, spin-polarised): from 11 s (1 step) to 29 s (3 steps) on 16 vCPUs (Intel Xeon), summing to 97 s.", "r²SCAN single point with band energies, 3 runs (18 atoms, 144 k-points, bands at 44 k-points, spin-polarised): 11 to 19 s each on 16 vCPUs (Intel Xeon), summing to 46 s.", "Together these used 38 vCPU-minutes."]}}